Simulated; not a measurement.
{"formula": "Na9Co2O7", "space_group": "Pca2_1", "property": "electric field gradients and quadrupole couplings", "method": {"name": "r²SCAN+U (U = 2.3 eV on Co)", "program": "dft", "known_error": "In our tests on 74 crystals, none a known magnet or with a U, 83 quadrupole couplings lay typically 10% from the measured ones, but small ones can be far off, and in four salts with nearly degenerate d orbitals Fe's Mössbauer splittings were mostly 1.6 to 3 times too large."}, "notes": ["The gradients are for atoms at rest. Vzz is the tensor's principal value of largest size. A coupling is the size of eQVzz/h, for the isotope's tabulated quadrupole moment Q (Stone, IAEA, INDC(NDS)-0833, 2021). A site's number counts its element's sites in the structure's order.", "The gradients are those of the magnetic state, whose order, uneven filling of the orbitals or slight distortion can give a site a gradient or an asymmetry that the structure's symmetry forbids. Where it makes a site's atoms differ, the largest is given. An NQR line leaves out the hyperfine field of that order, which would split it.", "The remaining notes are on the crystal's structure and ground state.", "In our tests on oxides, the gap in r²SCAN with a U missed measured ones by 0.5 eV on average, and was about as often too wide as too narrow.", "r²SCAN+U can choose the wrong magnetic order, or give one to a crystal that really has none."], "caution": "Some of these results are doubtful; see the notes after them.", "structure": {"cell": {"a": 9.389, "b": 9.787, "c": 10.255}, "sites": [["Na", "4a", 0.0131, 0.2416, 0], ["Na", "4a", 0.0158, 0.6626, 0.252], ["Na", "4a", 0.0746, 0.1685, 0.2633], ["Na", "4a", 0.0749, 0.5467, 0.9851], ["Na", "4a", 0.0904, 0.0146, 0.5363], ["Na", "4a", 0.151, 0.0554, 0.837], ["Na", "4a", 0.1575, 0.6071, 0.6483], ["Na", "4a", 0.2149, 0.274, 0.5704], ["Na", "4a", 0.2205, 0.786, 0.9031], ["Co", "4a", 0.1586, 0.8973, 0.1596], ["Co", "4a", 0.189, 0.4355, 0.3239], ["O", "4a", 0.0401, 0.7779, 0.0585], ["O", "4a", 0.0898, 0.4178, 0.1635], ["O", "4a", 0.0956, 0.9224, 0.3321], ["O", "4a", 0.1546, 0.8362, 0.6855], ["O", "4a", 0.1571, 0.5836, 0.4263], ["O", "4a", 0.1632, 0.0629, 0.0692], ["O", "4a", 0.1996, 0.2831, 0.841]], "relaxed_in": "r²SCAN+U (U = 2.3 eV on Co)", "starting_structure": "a measured one from the Crystallography Open Database"}, "values": {"sites": {"Na1": {"Vzz_1e21_V_per_m2": -0.59, "asymmetry": 0.92, "Vzz_axis": "towards a neighbouring O", "isotope": "23Na", "quadrupole_coupling_size_MHz": 1.49, "highest_NQR_line_MHz": 0.842}, "Na2": {"Vzz_1e21_V_per_m2": 1.8, "asymmetry": 0.36, "Vzz_axis": "at 84° to its shortest bond (to O)", "isotope": "23Na", "quadrupole_coupling_size_MHz": 4.52, "highest_NQR_line_MHz": 2.31}, "Na3": {"Vzz_1e21_V_per_m2": 1.07, "asymmetry": 0.91, "Vzz_axis": "at 90° to its shortest bond (to O)", "isotope": "23Na", "quadrupole_coupling_size_MHz": 2.7, "highest_NQR_line_MHz": 1.53}, "Na4": {"Vzz_1e21_V_per_m2": -0.93, "asymmetry": 0.34, "Vzz_axis": "at 23° to its shortest bond (to O)", "isotope": "23Na", "quadrupole_coupling_size_MHz": 2.34, "highest_NQR_line_MHz": 1.19}, "Na5": {"Vzz_1e21_V_per_m2": -0.89, "asymmetry": 0.5, "Vzz_axis": "at 87° to its shortest bond (to O)", "isotope": "23Na", "quadrupole_coupling_size_MHz": 2.25, "highest_NQR_line_MHz": 1.17}, "Na6": {"Vzz_1e21_V_per_m2": 0.84, "asymmetry": 0.55, "Vzz_axis": "at 60° to its shortest bond (to O)", "isotope": "23Na", "quadrupole_coupling_size_MHz": 2.12, "highest_NQR_line_MHz": 1.11}, "Na7": {"Vzz_1e21_V_per_m2": -0.82, "asymmetry": 0.94, "Vzz_axis": "at 32° to its shortest bond (to O)", "isotope": "23Na", "quadrupole_coupling_size_MHz": 2.06, "highest_NQR_line_MHz": 1.17}, "Na8": {"Vzz_1e21_V_per_m2": -0.57, "asymmetry": 0.78, "Vzz_axis": "at 86° to its shortest bond (to O)", "isotope": "23Na", "quadrupole_coupling_size_MHz": 1.44, "highest_NQR_line_MHz": 0.786}, "Na9": {"Vzz_1e21_V_per_m2": -1.78, "asymmetry": 0.71, "Vzz_axis": "at 30° to its shortest bond (to O)", "isotope": "23Na", "quadrupole_coupling_size_MHz": 4.48, "highest_NQR_line_MHz": 2.43}, "Co1": {"Vzz_1e21_V_per_m2": 18.0, "asymmetry": 0.06, "isotope": "59Co", "quadrupole_coupling_size_MHz": 182, "highest_NQR_line_MHz": 39.1}, "Co2": {"Vzz_1e21_V_per_m2": 4.95, "asymmetry": 0.36, "isotope": "59Co", "quadrupole_coupling_size_MHz": 50.2, "highest_NQR_line_MHz": 10.6}, "O1": {"Vzz_1e21_V_per_m2": 4.23, "asymmetry": 0.42, "isotope": "17O", "quadrupole_coupling_size_MHz": 2.62, "highest_NQR_line_MHz": 0.76}, "O2": {"Vzz_1e21_V_per_m2": 2.17, "asymmetry": 0.73, "isotope": "17O", "quadrupole_coupling_size_MHz": 1.35, "highest_NQR_line_MHz": 0.373}, "O3": {"Vzz_1e21_V_per_m2": 3.46, "asymmetry": 0.06, "isotope": "17O", "quadrupole_coupling_size_MHz": 2.14, "highest_NQR_line_MHz": 0.642}, "O4": {"Vzz_1e21_V_per_m2": 3.14, "asymmetry": 0.79, "isotope": "17O", "quadrupole_coupling_size_MHz": 1.94, "highest_NQR_line_MHz": 0.532}, "O5": {"Vzz_1e21_V_per_m2": -2.14, "asymmetry": 0.8, "isotope": "17O", "quadrupole_coupling_size_MHz": 1.33, "highest_NQR_line_MHz": 0.363}, "O6": {"Vzz_1e21_V_per_m2": 3.41, "asymmetry": 0.9, "isotope": "17O", "quadrupole_coupling_size_MHz": 2.11, "highest_NQR_line_MHz": 0.568}, "O7": {"Vzz_1e21_V_per_m2": 2.48, "asymmetry": 0.1, "isotope": "17O", "quadrupole_coupling_size_MHz": 1.53, "highest_NQR_line_MHz": 0.459}}}, "ground_state": {"method": "r²SCAN+U", "program": "dft", "energy_above_hull_meV_per_atom": 9, "magnetic_order": "antiferromagnetic"}, "notes_on_the_results": {"notes": ["Where the asymmetry is near 1, Vzz's sign and axis say little.", "The remaining notes are on the crystal's structure and ground state.", "The electrons with a U may settle in several states, and this is the lowest that a search found in this cell."]}, "run_times": {"this_property": ["r²SCAN+U single point with electric field gradients (72 atoms, 54 k-points, spin-polarised): 7.3 min on 16 vCPUs (AMD EPYC)."]}}